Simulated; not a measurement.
{"formula": "Ca(BH4)2", "space_group": "Fddd", "property": "spin–orbit splittings at the band edges", "method": {"name": "r²SCAN with spin–orbit coupling", "program": "dft", "known_error": "In our tests on 11 semiconductors with no atom heavier than tellurium, r²SCAN's split-off energies were typically 5% under the measured ones (in Carrier and Wei, arXiv:cond-mat/0403409), while its gaps are usually too narrow, and its spin splittings have had only one test against measurement (Sakano et al., arXiv:1205.3005)."}, "notes": ["The bands, and so the gap, were made self-consistent with spin–orbit coupling, with no atom moved.", "The crystal has an inversion, which with time reversal keeps every level twofold, so no band's spins are split.", "The remaining notes are on the crystal's structure and ground state.", "The gap in r²SCAN is typically 20 to 30% too narrow, by our tests."], "values": {"r²SCAN_gap_without_the_coupling_eV": 5.38, "r²SCAN_gap_with_the_coupling_eV": 5.38, "valence_top_at": "Γ", "conduction_bottom_at": "Γ", "valence_spin_splitting_meV": 0, "valence_spin_splitting_coefficient_α_eV_Å": 0, "conduction_spin_splitting_meV": 0, "conduction_spin_splitting_coefficient_α_eV_Å": 0}, "structure": {"origin_choice": 2, "cell": {"a": 7.351, "b": 8.746, "c": 12.969}, "sites": [["Ca", "8a", 0.125, 0.125, 0.125], ["B", "16g", 0.125, 0.125, 0.3487], ["H", "32h", 0.0119, 0.3719, 0.205], ["H", "32h", 0.1108, 0.0126, 0.4031]], "relaxed_in": "r²SCAN", "starting_structure": "a calculated one from the Materials Project"}, "ground_state": {"method": "r²SCAN", "program": "dft", "energy_above_hull_meV_per_atom": 0, "magnetic_order": "none"}, "notes_on_the_results": {"notes": ["Without the coupling, neither edge is a threefold level that lies clear of the other bands, so no split-off energy is given.", "The remaining notes are on the crystal's structure and ground state.", "The crystal's relaxation began in space group Fdd2 with 22 atoms in the primitive cell, and ended within 0.03 Å of the higher symmetry of space group Fddd."]}, "run_times": {"this_property": ["r²SCAN+SOC single point with band energies (22 atoms, 45 k-points, with a search for the band edges over many further k-points): 12 s on 16 vCPUs (AMD EPYC)."]}}